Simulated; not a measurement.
{"formula": "Cu2BeSnS4", "space_group": "I-42m", "property": "point defect", "of": {"defect": "Al on Sn's site"}, "method": {"name": "HSE06 supercell at one k-point, with the atoms held where r²SCAN left them after a search in PBEsol, and corrected for its size", "program": "VASP 6.6.1, with our DFT code for the band gap and the permittivities, our DFT code for the step to the valence-band top, and pydefect 0.10.1 for the correction", "known_error": "Only two deep acceptors' levels were checked, which were 0.06 and 0.13 eV deeper than measured. Any check of this hybrid's levels against measurement, here or in the notes, used r²SCAN's step from the supercell's highest filled level to the valence-band top. None was repeated with the hybrid's own step, which is used here. That step is calculated in our DFT code, and is taken to be the same in VASP."}, "notes": ["Charges from +1 to −1 were calculated, in a supercell of 48 atoms whose images lie 9.9 Å apart. There, at one mean-value k-point, away from Γ, VASP relaxed eight defect structures with PBEsol, and then, with r²SCAN, the best at each charge that the defect held. A relaxation stops, often at its first step in the second functional, once it is predicted to gain under 4 meV more in the first or 8 meV in the second, and that gain is counted. One that runs out of steps may have up to 50 meV left. The size correction (after Kumagai and Oba) uses a static permittivity of 9.6 to 10.8 by axis, from our DFT code's perturbation theory with r²SCAN. That functional gives this crystal a direct gap of only 0.34 eV, so the permittivity is a rough one, from a coarse k-mesh that avoids the points of high symmetry.", "Only the nearest neighbours are listed, so longer bonds may be left out.", "A shallow level's depth isn't the hybrid's own, since the model takes its mass and permittivity from the study in r²SCAN.", "The remaining notes are on the crystal's structure and ground state.", "r²SCAN puts Cu's and Ag's filled d levels too high, so such a compound's gap is typically 0.6 to 1.1 eV too narrow, and can close."], "structure": {"cell": {"a": 5.23, "c": 10.712}, "sites": [["Cu", "4d", 0, 0.5, 0.25], ["Be", "2a", 0, 0, 0], ["Sn", "2b", 0, 0, 0.5], ["S", "8i", 0.2243, 0.2243, 0.1255]], "relaxed_in": "r²SCAN", "starting_structure": "a calculated one, made by putting other elements into a structure from the Materials Project or the Crystallography Open Database and relaxing it with the learned potential PET-OMat"}, "values": {"host_band_gap_eV": 1.16, "stable_charges": [0, -1], "transition_levels": [{"charges": "0/-1", "above_valence_band_eV": 0.08, "below_conduction_band_eV": 1.07, "kind": "shallow acceptor"}]}, "ground_state": {"method": "r²SCAN", "program": "our DFT code", "energy_above_hull_meV_per_atom": 26, "magnetic_order": "none"}, "notes_on_the_results": {"notes": ["VASP then ran HSE06 on two of the defect's structures and on the perfect cell, with the atoms held. Those are the states that were stable in r²SCAN or might become so, and the hybrid hasn't tested any other charge. The valence-band top is the perfect cell's highest level, moved by HSE06's own step from its k-point to the true top, and the gap of 1.2 eV is HSE06's by our DFT code. These values leave out spin–orbit coupling, which hardly changes the ground state's gap. The step from the perfect cell's highest filled level to the valence-band top is 0.36 eV, by two HSE06 runs in our DFT code on r²SCAN's structures: the perfect supercell at its one k-point, and the crystal's own cell on a k-mesh. Having only one k-point shifts that level, usually downwards through the exact exchange, and counting the step from it cancels that error.", "As the Fermi level rises through the gap, the defect's charge goes from 0 to −1. (0/−1) is shallow: no deeper state of its hole was found, and a hydrogen-like model with a calculated band mass of 0.65 free-electron masses binds it by roughly 0.082 eV. No positive state was found to be stable in the gap.", "Counting from the valence-band top, the study from r²SCAN's energies, in the same gap, has (0/−1) shallow, about 0.082 eV from the valence-band top by a hydrogen-like model.", "At a charge of −1, it has 4 S at 2.28 Å, where Sn had 4 S at 2.44 Å."]}, "run_times": {"this_property": ["Our DFT code, HSE06 single point with band energies (8 atoms, 5×5×5 k-mesh, bands at 1 k-point): 39 s on 16 vCPUs (AMD EPYC).", "Our DFT code, r²SCAN single point with band energies (8 atoms, 147 k-points, bands at 4 k-points): 9 s on 4 vCPUs (AMD EPYC).", "Our DFT code, r²SCAN DFPT permittivity and Born charges with their ground state (8 atoms, 75 k-points): 4.8 min on 4 vCPUs (AMD EPYC).", "Our DFT code, r²SCAN DFPT Γ-point phonons with their ground state (8 atoms, 75 k-points): 15 min on 4 vCPUs (AMD EPYC).", "pydefect, finite-size charge corrections, 10 runs: 2 s each on 4 vCPUs (AMD EPYC), summing to 20 s.", "Our DFT code, HSE06 single point of the perfect supercell for the step to the valence-band top (48 atoms, 1 k-point): 20 s on 16 vCPUs (Intel Xeon).", "Our DFT code, HSE06 single point with band edges for the step to the valence-band top (8 atoms, 180 k-points): 10 s on 16 vCPUs (Intel Xeon).", "Its runs, timed or not, include those on the perfect crystal, and the semilocal search for the defect's structures."]}}